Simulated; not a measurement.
{"formula": "InSb2Se4Br", "space_group": "C2/m", "property": "band gap's change with temperature", "method": {"name": "the non-adiabatic theory of Allen, Heine and Cardona, with r²SCAN's electrons and harmonic phonons from displaced atoms in a supercell", "program": "VASP 6.6.1, with our DFT code for the Born charges and the electronic permittivity; UPET 0.3.1 for the learned potentials; phonopy 4.13.0 to test the phonons; and our own scripts for the force constants, the longest polar waves and Fröhlich's estimate", "known_error": "In our tests on tetrahedral group IV, III–V and II–VI semiconductors, 12 slopes near 300 K were typically 12% off measurement, mostly too gentle, and 15 zero-point shifts 40% off (most against the values in Miglio et al., arXiv:2011.12765), mostly too large in size, but other crystals may err far more: in LiH the method missed nearly all of the gap's measured fall from 0 to 300 K."}, "notes": ["Any expansion would have been doubtful here, as the learned potential that gives it has no dispersion, which layers, chains and molecules need.", "The phonons were calculated in one supercell, of 96 atoms and with one wave vector for its electrons, and interpolated to a mesh of 18×18×8, with a correction for longer polar waves.", "A broadening of the levels by 20 meV leaves the polar phonons' part of the slope unsure by about 20%, and usually too steep.", "With Sb, spin–orbit coupling can change an edge and its shift.", "Each shift, and each change of the cell, is from the static crystal, whose atoms are at rest. A band edge's shift is positive upward in energy. The edges' wave vectors are the ground state's, and a real or warm crystal may order its valleys otherwise. Excitons, spin–orbit coupling and the phonons' anharmonicity are left out.", "The vibrations are calculated without rVV10, in the cell that was relaxed with it.", "In our tests on layered HfS₂ and MoSe₂, the gap's fall from 0 to 300 K at a fixed lattice was a fifth and a half of the measured one (PMC9502516 and PMC8978178), and the expansion made both misses larger.", "Fröhlich's binding, αħω, is what the field of the polar phonons alone would give a carrier at its band edge, and is only for comparison. Its mass is the square of the mean of √m over directions and over the edge's bands, a polar phonon's energy from the edge.", "A band edge's k is in the reciprocal vectors of the cell that is given.", "The remaining notes are on the crystal's structure and ground state.", "The gap in r²SCAN+rVV10 is typically 20 to 30% too narrow, by our tests."], "caution": "Some of these results are doubtful; see the notes after them.", "structure": {"cell": {"a": 20.929, "b": 4.005, "c": 12.056, "beta": 118.65}, "sites": [["In", "4i", 0.1636, 0, 0.4394], ["Sb", "4i", 0.2038, 0, 0.0933], ["Sb", "4i", 0.4523, 0, 0.2222], ["Se", "4i", 0.0381, 0, 0.2162], ["Se", "4i", 0.1798, 0, 0.8594], ["Se", "4i", 0.2877, 0, 0.6556], ["Se", "4i", 0.4015, 0, 0.9768], ["Br", "4i", 0.395, 0, 0.4669]], "relaxed_in": "r²SCAN+rVV10", "starting_structure": "a measured one from the Crystallography Open Database"}, "values": {"slope_at_300_K_meV_per_K": null, "zero_point_shift_meV": null, "shift_at_300_K_meV": null}, "ground_state": {"method": "r²SCAN+rVV10", "program": "our DFT code", "energy_above_hull_meV_per_atom": 0, "band_gap_eV": 1.27, "band_gap_with_spin_orbit_eV": 1.21, "magnetic_order": "none"}, "notes_on_the_results": {"notes": ["No value is given.", "In r²SCAN a phonon branch is imaginary or nearly so between the wave vectors that were calculated.", "Either the crystal is close to a distortion or the interpolation fails, and harmonic averages can't be trusted.", "The run's numbers follow all the same, and may be far off.", "Relaxed again for the vibrations, in the same cell, the atoms move by up to 0.01 Å.", "At a fixed lattice, zero-point motion moves the valence edge (at a point near k = (0.52, 0, 0.04)) by +40 meV and the conduction edge (at a point near k = (0.67, 0, −0.5)) by −35, and so the gap by −75.", "At 300 K these are +98, −79 and −177 meV.", "For comparison, the long-range field of polar phonons alone would bind a hole by 25 meV (α = 1.4, with ⟨√m⟩² = 0.66 electron masses), and an electron by 17 meV (α = 0.93, with ⟨√m⟩² = 0.29 electron masses).", "That is Fröhlich's αħω, with ε∞ = 11.1, ε₀ = 39.2 and a mean polar phonon of 18 meV.", "The phonons' mean energy is 15 meV.", "The atoms' root mean square displacements along one axis at 0 and 300 K are, in pm: Se 4.5 and 12.7; Br 5.3 and 15.3; In 4.3 and 13.4; Sb 4.5 and 14.5.", "The crystal distorts, or has imaginary modes at rest or under a slight strain, in the learned potential PET-OMAD, which relaxes the structure in place of DFT.", "The thermal expansion is left out, since in the learned potential PET-MAD, which relaxes the structure in place of DFT, the crystal's phonons, averaged over its pulls and pushes, have an imaginary mode of 12i cm⁻¹.", "It may be unstable, or turn so under a slight strain, but a potential can also invent such a mode.", "Without the expansion there are no totals.", "At a fixed lattice, the gap changes by −0.453 meV/K near 300 K.", "None of these shifts is settled.", "Halving that mesh moves the shifts at 0 and 300 K by 17 and 3 meV, and the slope by 0.06 meV/K.", "The valence edge's shift was taken 0.04 Å⁻¹ from it, at the nearest point that the sums' meshes hold, which makes it less sure.", "Some phonons come out imaginary or next to zero from the interpolation, and the imaginary ones are left out.", "A second run, in a wider supercell, could outlast the 20 hours that a run is given here.", "In VASP's runs for the vibrations, the gap between the wave vectors of the ground state's edges is 1.28 eV before any shift.", "The modes that slide and bend the layers are therefore rough, and so is the slope, which they feed."]}, "run_times": {"this_property": ["Our DFT code, r²SCAN single point (16 atoms, 60 k-points): 12 s on 4 vCPUs (AMD EPYC).", "Our DFT code, r²SCAN DFPT permittivity and Born charges with their ground state (16 atoms, 60 k-points, further k-points of its own for the field's response): 3.1 min on 16 vCPUs (AMD EPYC).", "The learned potential PET-OMAD, relaxation, and quasi-harmonic phonons in supercells (16-atom unit cell): 63 s on 16 vCPUs (Intel Xeon).", "The learned potential PET-MAD, relaxation, and quasi-harmonic phonons in supercells (16-atom unit cell): 1.7 min on 16 vCPUs (Intel Xeon).", "Our DFT code, r²SCAN+rVV10 single point with band energies (16 atoms, 24 k-points, bands at 1 k-point): 8 s on 4 vCPUs (AMD EPYC)."]}}